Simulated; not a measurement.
{"formula": "CaCO3", "space_group": "P-1", "property": "electronic permittivity and Born charges", "method": {"name": "HSE06 perturbation theory, with the ions held, on the structure from r²SCAN", "program": "dft", "known_error": "In our tests of HSE06 on 19 crystals without moments, the electronic permittivity was typically 2% from the measured one, and at worst 35% too low."}, "notes": ["The indices and the reflectance, at normal incidence, hold well below the gap and above the vibrations, and the polarisability is by Clausius and Mossotti's relation. A single permittivity is a mean over directions, and the single index and the reflectance follow from the mean electronic permittivity. The principal indices are listed lowest first, and the birefringence is their spread.", "Tensors have x along a and y in the plane of a and b, and a Born tensor is that of the atom at its site's listed position, with a row for each direction of the field. An element's sites are numbered in the structure's order.", "The structure's stability wasn't tested in HSE06.", "The remaining notes are on the crystal's structure and ground state.", "The gap in r²SCAN is typically 20 to 30% too narrow, by our tests."], "structure": {"cell": {"a": 6.211, "b": 6.416, "c": 6.429, "alpha": 94.12, "beta": 105.74, "gamma": 106.44}, "sites": [["Ca", "2i", 0.0409, 0.2642, 0.3273], ["Ca", "2i", 0.4521, 0.8081, 0.222], ["C", "2i", 0.0105, 0.2408, 0.7767], ["C", "2i", 0.4795, 0.2691, 0.2649], ["O", "2i", 0.0431, 0.7717, 0.0467], ["O", "2i", 0.0837, 0.6494, 0.3629], ["O", "2i", 0.1422, 0.1372, 0.7227], ["O", "2i", 0.3802, 0.1372, 0.3802], ["O", "2i", 0.389, 0.7958, 0.8329], ["O", "2i", 0.438, 0.45, 0.2477]], "relaxed_in": "r²SCAN", "starting_structure": "a calculated one from the Materials Project"}, "values": {"electronic_permittivity": 2.64, "refractive_index": 1.62, "principal_refractive_indices": [1.517, 1.657, 1.69], "birefringence": 0.173, "reflectance_below_the_gap": 0.056, "electronic_polarisability_Å3_per_formula_unit": 4.92, "electronic_permittivity_tensor": [[2.71, -0.16, -0.18], [-0.16, 2.63, -0.15], [-0.18, -0.15, 2.57]], "born_charges_e": [{"site": "Ca1", "mean": 2.48, "tensor": [[2.52, -0.12, -0.17], [0, 2.36, -0.02], [-0.18, -0.09, 2.56]]}, {"site": "Ca2", "mean": 2.5, "tensor": [[2.59, -0.13, -0.06], [-0.19, 2.58, -0.09], [-0.01, -0.03, 2.32]]}, {"site": "C1", "mean": 2.29, "tensor": [[2.56, -0.96, -0.71], [-0.96, 1.67, -0.89], [-0.72, -0.83, 2.64]]}, {"site": "C2", "mean": 2.26, "tensor": [[2.52, -0.56, -1.09], [-0.62, 2.89, -0.59], [-1.1, -0.62, 1.36]]}, {"site": "O1", "mean": -1.57, "tensor": [[-1.51, -0.05, 0.57], [-0.05, -0.87, 0.35], [0.64, 0.34, -2.34]]}, {"site": "O2", "mean": -1.59, "tensor": [[-1.39, 0.44, -0.09], [0.48, -1.69, 0.64], [-0.1, 0.63, -1.67]]}, {"site": "O3", "mean": -1.62, "tensor": [[-2.27, 0.65, 0.37], [0.53, -1.42, -0.04], [0.36, -0.02, -1.18]]}, {"site": "O4", "mean": -1.58, "tensor": [[-1.47, -0.19, 0.44], [-0.18, -1.8, 0.51], [0.39, 0.5, -1.46]]}, {"site": "O5", "mean": -1.61, "tensor": [[-2.18, 0.3, 0.64], [0.35, -1.25, -0.05], [0.65, -0.03, -1.41]]}, {"site": "O6", "mean": -1.55, "tensor": [[-1.37, 0.62, 0.1], [0.66, -2.46, 0.18], [0.07, 0.15, -0.82]]}]}, "measured": ["Measured on CaCO3 (R-3c): electronic permittivity 2.17 (along c, infrared reflectance).", "Measured on CaCO3 (calcite): refractive index 1.658 (at 589 nm, one index of a birefringent crystal).", "Measured on CaCO3 (calcite, R-3c): size of the birefringence 0.172 (optically negative).", "Measured on CaCO3 (calcite, R-3c): size of the birefringence 0.17 (at 589 nm).", "Measured on CaCO3 (calcite, R-3c): size of the birefringence 0.164 (single crystal, at 1000 nm)."], "ground_state": {"method": "r²SCAN", "program": "dft", "energy_above_hull_meV_per_atom": 0, "magnetic_order": "none"}, "run_times": {"this_property": ["HSE06 single point (20 atoms, 18 k-points): 14 s on 16 vCPUs (Intel Xeon).", "HSE06 DFPT permittivity and Born charges with their ground state (20 atoms, 18 k-points, further k-points of its own for the field's response): 70 s on 16 vCPUs (AMD EPYC).", "Together these used 22 vCPU-minutes."]}}